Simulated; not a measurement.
{"material": "Zr₃Co on SiGe(110)", "family": "metallic compounds on silicon and germanium", "design": {"semiconductor": "SiGe", "face": "(110)", "contact": "Zr3Co"}, "name": "Zr₃Co on SiGe(110)", "semiconductor": "SiGe", "semiconductor_face": "(110)", "contact": "Zr3Co", "contact_structure": "relaxed from COD 1524752", "contact_space_group": "Cmcm", "spin": "parallel moments", "terminating_element": null, "segregated_element": null, "method": "Periodic cells of alternating semiconductor and contact, each with two interfaces and its own orientation of the contact, which takes the strain. The learned potential PET-MAD chose each cell's endings and arrangement. Our DFT code then relaxed all but the semiconductor's middle in r²SCAN (PAW, 480 eV). A barrier joins r²SCAN's Fermi level to the bulk's HSE06 band edges through the electrostatic potential in that middle, with spin–orbit coupling in the valence edge. It and the interface energy are means of the cell's two interfaces. The interface energy is against the bulk semiconductor and the strained contact, whose strain energy is the learned potential's, at the chemical potentials given, which are in the middle of any range that is left free, and against the pure element for any added atoms. That with no reservoir has each cell at the potentials that favour it least, of those that the two crystals allow. A relaxation has settled once its forces are under 0.12 eV/Å and the next step promises under 0.03 eV, or once they are under 0.35 eV/Å and two steps have gained under 0.03 eV.", "check_against_measurements": {"summary": "This method failed its comparison with measurements on such contacts. Against published barriers of 12 compound contacts on Si and Ge, half of them sputtered nitrides and most with one reading, it was 0.30 eV off (root mean square). The difference between two contacts was 0.36 eV off, which is worse than the 0.26 eV of predicting none, and had the right sign in only 7 of 18 pairs that differ by 0.2 eV or more. Three of the nitrides, including the worst miss, had an amorphous layer at the interface, which the calculation lacks, but it fails without them too. SiGe and interface energies are unchecked. So these values are this method's, and aren't known to be a real contact's.", "properties": {}}, "notes": ["every interface is clean and at 0 K; the search lets the outer 3 to 4 Å of each crystal mix, which for a reactive metal can take up most or all of the contact, as that may be only 11 Å thick", "the search is short and can miss the lowest arrangement, and the barriers have no image lowering or band bending", "the k-mesh is shifted to leave out the zone's centre, so states at a band's very edge aren't sampled; a negative barrier means that the Fermi level lies in the band, and its size is rough", "VASP supplied the band edges' small steps from the k-mesh to the true extrema, and the spin–orbit shift", "the learned potential has no spin; in r²SCAN the moments were set parallel and no other order was tried, though the real crystal may be antiferromagnetic or nonmagnetic", "SiGe is an ordered crystal, which stands for the alloy with equal parts"], "caution": "Some of these results are doubtful; see the notes after them.", "electron_barrier_eV": 0.48, "hole_barrier_eV": 0.55, "hse06_band_gap_eV": 1.03, "interface_energy_J_per_m2": -0.68, "interface_energy_with_no_reservoir_J_per_m2": -0.65, "values_are": "means over the cells", "cells_without_a_result": 1, "barrier_standard_error_eV": 0.12, "barrier_standard_error_is": "from the difference between a cell's two interfaces", "chemical_potentials_against_the_elements_eV": {"Si": 0.01, "Ge": 0.01, "Zr": -0.09, "Co": -0.31}, "cells": [{"contact_face": "(001)", "contact_strains_percent": [4.2, -3.7], "area_angstrom2": 87.0, "formula": "Co21Ge52Si52Zr62", "electron_barrier_eV": 0.55, "hole_barrier_eV": 0.49, "interface_energy_J_per_m2": -0.65, "rough_electron_barriers_at_the_semiconductors_upper_and_lower_faces_from_the_field_in_its_middle_eV": [0.75, 0.34], "k_mesh": [6, 2, 1], "largest_force_eV_per_angstrom": 0.103, "relaxation_settled": true, "thickest_mixed_layer_angstrom": 3.5, "contact_atoms": 83, "contact_atoms_over_3.6_angstrom_from_the_semiconductors": 48, "structure_from_the_learned_potential": {"lattice_angstrom": [[0.0, 5.545, 0.0], [-15.682, 0.0, 0.0], [-0.68, 2.041, 43.14]], "species": ["Zr", "Zr", "Zr", "Co", "Co", "Zr", "Zr", "Co", "Co", "Co", "Si", "Ge", "Zr", "Si", "Zr", "Si", "Ge", "Zr", "Si", "Ge", "Ge", "Zr", "Co", "Zr", "Si", "Ge", "Si", "Ge", "Si", "Ge", "Si", "Ge", "Si", "Si", "Si", "Si", "Ge", "Ge", "Ge", "Ge", "Si", "Si", "Si", "Si", "Ge", "Ge", "Ge", "Ge", "Si", "Si", "Si", "Si", "Ge", "Ge", "Ge", "Ge", "Si", "Si", "Si", "Si", "Ge", "Ge", "Ge", "Ge", "Si", "Si", "Si", "Si", "Ge", "Ge", "Ge", "Ge", "Si", "Si", "Si", "Si", "Ge", "Ge", "Ge", "Ge", "Si", "Si", "Si", "Si", "Ge", "Ge", "Ge", "Ge", "Si", "Si", "Si", "Si", "Ge", "Ge", "Ge", "Ge", "Ge", "Ge", "Ge", "Ge", "Si", "Si", "Si", "Ge", "Si", "Si", "Si", "Si", "Si", "Ge", "Ge", "Ge", "Zr", "Ge", "Zr", "Si", "Si", "Zr", "Ge", "Si", "Ge", "Si", "Zr", "Zr", "Ge", "Zr", "Zr", "Co", "Co", "Co", "Co", "Co", "Zr", "Zr", "Zr", "Zr", "Zr", "Zr", "Zr", "Zr", "Zr", "Zr", "Zr", "Zr", "Zr", "Zr", "Zr", "Co", "Co", "Co", "Co", "Co", "Zr", "Zr", "Zr", "Zr", "Zr", "Zr", "Zr", "Zr", "Zr", "Zr", "Zr", "Zr", "Zr", "Zr", "Zr", "Zr", "Zr", "Zr", "Zr", "Zr", "Co", "Co", "Co", "Co", "Co", "Zr", "Zr", "Zr", "Zr", "Zr", "Zr", "Zr", "Zr", "Zr", "Zr"], "cartesian_positions_angstrom": [[-6.784, 0.739, -14.759], [-3.681, 1.558, -14.516], [-12.923, 4.076, -14.212], [-4.601, 4.596, -14.552], [-11.102, 2.416, -14.682], [-9.767, 4.798, -14.421], [-0.39, 2.773, -14.187], [-1.537, 0.032, -14.322], [-13.622, 1.468, -14.156], [-7.513, 3.642, -14.323], [-9.106, 1.953, -13.736], [-5.584, 2.941, -12.927], [-2.926, 4.186, -12.536], [-5.255, 0.172, -12.628], [-15.228, 0.023, -12.478], [-2.013, 1.362, -12.427], [-7.713, 5.393, -12.397], [-11.569, 1.375, -12.362], [-14.025, 2.693, -12.177], [-11.04, 4.126, -11.952], [-0.552, 3.166, -11.289], [-8.183, 2.84, -11.479], [-3.923, 1.314, -11.216], [-5.298, 4.183, -10.334], [-2.642, 2.68, -10.058], [-13.78, 1.268, -10.025], [-11.718, 5.426, -9.95], [-5.96, 1.473, -9.929], [-7.894, 5.432, -9.909], [-9.844, 1.374, -9.83], [-0.276, 5.314, -9.862], [-2.772, 5.473, -9.776], [-13.726, 2.671, -7.995], [-9.791, 2.737, -7.866], [-1.98, 2.83, -7.796], [-5.86, 2.745, -7.829], [-11.77, 4.097, -7.928], [-7.825, 4.143, -7.805], [-15.639, 4.1, -7.831], [-3.89, 4.257, -7.722], [-11.774, -0.041, -5.932], [-7.855, 0.014, -5.874], [-3.933, 0.069, -5.806], [0.036, -0.02, -5.9], [-13.703, 1.387, -5.928], [-9.824, 1.378, -5.884], [-5.894, 1.396, -5.851], [-1.932, 1.363, -5.891], [-9.802, 2.772, -3.921], [-5.881, 2.772, -3.921], [-1.96, 2.772, -3.921], [-13.722, 2.772, -3.921], [-11.762, 4.158, -3.921], [-7.841, 4.158, -3.921], [-3.921, 4.158, -3.921], [0.0, 4.158, -3.921], [-7.841, 0.0, -1.96], [-3.921, 0.0, -1.96], [0.0, 0.0, -1.96], [-11.762, 0.0, -1.96], [-9.802, 1.386, -1.96], [-5.881, 1.386, -1.96], [-1.96, 1.386, -1.96], [-13.722, 1.386, -1.96], [-5.881, 2.772, 0.0], [-1.96, 2.772, 0.0], [-13.722, 2.772, 0.0], [-9.802, 2.772, 0.0], [-7.841, 4.158, 0.0], [-3.921, 4.158, 0.0], [0.0, 4.158, 0.0], [-11.762, 4.158, 0.0], [-3.921, 0.0, 1.96], [0.0, 0.0, 1.96], [-11.762, 0.0, 1.96], [-7.841, 0.0, 1.96], [-5.881, 1.386, 1.96], [-1.96, 1.386, 1.96], [-13.722, 1.386, 1.96], [-9.802, 1.386, 1.96], [-1.96, 2.772, 3.921], [-13.722, 2.772, 3.921], [-9.802, 2.772, 3.921], [-5.881, 2.772, 3.921], [-3.921, 4.158, 3.921], [0.0, 4.158, 3.921], [-11.762, 4.158, 3.921], [-7.841, 4.158, 3.921], [-0.044, 0.036, 5.768], [-11.709, 0.002, 5.877], [-7.864, 0.045, 5.876], [-3.903, -0.061, 5.935], [-1.989, 1.413, 5.849], [-13.712, 1.286, 5.864], [-9.809, 1.473, 5.962], [-5.867, 1.383, 5.92], [-0.228, 4.455, 7.823], [-3.886, 4.055, 7.927], [-7.844, 4.228, 7.838], [-11.636, 4.413, 7.98], [-5.927, 2.78, 7.896], [-9.799, 2.846, 8.034], [-1.804, 2.645, 7.923], [-13.803, 1.505, 8.375], [-0.484, 0.956, 9.064], [-13.814, 3.818, 8.754], [-3.943, 0.231, 9.611], [-7.86, 5.588, 9.816], [-11.846, 0.561, 9.739], [-5.936, 1.567, 9.977], [-9.696, 1.63, 10.156], [-1.012, 3.547, 11.167], [-1.889, 0.783, 11.321], [-13.51, 4.746, 10.983], [-14.297, 1.992, 11.07], [-4.346, 4.743, 11.663], [-7.931, 3.97, 11.592], [-5.739, 2.663, 12.78], [-6.431, 5.465, 12.894], [-12.689, 3.286, 12.892], [-9.951, 4.273, 12.85], [-0.339, 2.105, 13.144], [-11.974, 0.552, 13.029], [-8.811, 1.547, 12.934], [-3.567, 0.935, 13.315], [-15.159, 4.898, 13.188], [-2.625, 3.632, 13.462], [-6.997, 1.332, 14.856], [-13.191, 4.607, 14.857], [-10.12, 0.23, 14.828], [-4.252, 2.372, 15.084], [-0.62, 3.494, 15.11], [-7.944, 4.212, 14.9], [-14.105, 2.053, 14.992], [-11.023, 3.113, 15.074], [-1.653, 0.861, 15.203], [-4.904, 5.22, 15.296], [-5.862, 2.576, 16.855], [-2.576, 3.63, 16.725], [-8.832, 1.483, 16.634], [-11.939, 0.39, 16.662], [-15.015, 4.867, 16.723], [-6.598, 5.304, 17.906], [-3.413, 0.884, 17.913], [-9.633, 4.208, 17.798], [-12.759, 3.109, 17.826], [-0.202, 2.007, 17.862], [-5.256, 1.201, 19.645], [-2.087, 2.324, 19.606], [-8.436, 5.623, 19.6], [-11.5, 4.526, 19.558], [-14.643, 3.429, 19.578], [-7.453, 2.551, 19.624], [-4.28, 3.68, 19.586], [-10.572, 1.459, 19.539], [-13.671, 0.352, 19.564], [-1.128, 4.794, 19.553], [-6.519, 5.307, 21.319], [-3.338, 0.883, 21.329], [-9.679, 4.194, 21.301], [-12.803, 3.102, 21.3], [-0.221, 1.998, 21.326], [-5.681, 2.602, 22.415], [-2.532, 3.732, 22.424], [-8.874, 1.483, 22.395], [-12.032, 0.386, 22.406], [-15.131, 4.84, 22.433], [-4.761, 5.352, 24.129], [-1.619, 0.937, 24.201], [-7.949, 4.219, 24.114], [-11.132, 3.125, 24.081], [-14.251, 2.045, 24.178], [-6.978, 1.154, 24.077], [-3.765, 2.285, 24.127], [-10.161, 5.591, 24.095], [-13.32, 4.514, 24.206], [-0.688, 3.447, 24.218], [-5.656, 2.594, 25.794], [-2.512, 3.684, 25.941], [-8.88, 1.483, 25.806], [-12.01, 0.406, 25.882], [-15.125, 4.875, 26.01], [-6.52, 5.356, 26.858], [-3.332, 0.804, 26.993], [-9.725, 4.226, 26.753], [-12.836, 3.02, 26.914], [-0.235, 2.074, 27.281]]}, "structure_relaxed_in_r2scan": {"lattice_angstrom": [[0.0, 5.545, 0.0], [-15.682, 0.0, 0.0], [-0.858, 2.114, 43.101]], "species": ["Zr", "Zr", "Zr", "Co", "Co", "Zr", "Zr", "Co", "Co", "Co", "Si", "Ge", "Zr", "Si", "Zr", "Si", "Ge", "Zr", "Si", "Ge", "Ge", "Zr", "Co", "Zr", "Si", "Ge", "Si", "Ge", "Si", "Ge", "Si", "Ge", "Si", "Si", "Si", "Si", "Ge", "Ge", "Ge", "Ge", "Si", "Si", "Si", "Si", "Ge", "Ge", "Ge", "Ge", "Si", "Si", "Si", "Si", "Ge", "Ge", "Ge", "Ge", "Si", "Si", "Si", "Si", "Ge", "Ge", "Ge", "Ge", "Si", "Si", "Si", "Si", "Ge", "Ge", "Ge", "Ge", "Si", "Si", "Si", "Si", "Ge", "Ge", "Ge", "Ge", "Si", "Si", "Si", "Si", "Ge", "Ge", "Ge", "Ge", "Si", "Si", "Si", "Si", "Ge", "Ge", "Ge", "Ge", "Ge", "Ge", "Ge", "Ge", "Si", "Si", "Si", "Ge", "Si", "Si", "Si", "Si", "Si", "Ge", "Ge", "Ge", "Zr", "Ge", "Zr", "Si", "Si", "Zr", "Ge", "Si", "Ge", "Si", "Zr", "Zr", "Ge", "Zr", "Zr", "Co", "Co", "Co", "Co", "Co", "Zr", "Zr", "Zr", "Zr", "Zr", "Zr", "Zr", "Zr", "Zr", "Zr", "Zr", "Zr", "Zr", "Zr", "Zr", "Co", "Co", "Co", "Co", "Co", "Zr", "Zr", "Zr", "Zr", "Zr", "Zr", "Zr", "Zr", "Zr", "Zr", "Zr", "Zr", "Zr", "Zr", "Zr", "Zr", "Zr", "Zr", "Zr", "Zr", "Co", "Co", "Co", "Co", "Co", "Zr", "Zr", "Zr", "Zr", "Zr", "Zr", "Zr", "Zr", "Zr", "Zr"], "cartesian_positions_angstrom": [[-6.782, 0.755, -14.579], [-3.505, 1.495, -14.489], [-12.882, 4.215, -14.086], [-4.53, 4.494, -14.496], [-11.245, 2.546, -14.834], [-9.637, 4.724, -14.346], [-0.329, 2.759, -14.141], [-1.246, 0.07, -14.226], [-13.583, 1.416, -14.138], [-7.425, 3.5, -14.227], [-9.274, 1.934, -13.887], [-5.424, 2.809, -12.888], [-2.831, 4.135, -12.468], [-5.122, 0.11, -12.597], [-15.108, 0.038, -12.264], [-1.904, 1.334, -12.337], [-7.526, 5.176, -12.216], [-11.502, 1.478, -12.34], [-13.95, 2.734, -12.13], [-10.894, 4.191, -11.9], [-0.462, 3.131, -11.246], [-8.145, 2.566, -11.599], [-3.9, 1.422, -11.224], [-5.29, 4.147, -10.367], [-2.578, 2.675, -10.013], [-13.684, 1.244, -10.037], [-11.627, 5.398, -9.908], [-5.91, 1.5, -9.88], [-7.833, 5.589, -9.837], [-9.85, 1.409, -9.8], [-0.42, 5.286, -9.812], [-2.862, 5.449, -9.744], [-13.71, 2.655, -7.994], [-9.782, 2.754, -7.846], [-1.978, 2.83, -7.747], [-5.843, 2.748, -7.798], [-11.769, 4.096, -7.894], [-7.802, 4.135, -7.847], [-15.634, 4.1, -7.804], [-3.893, 4.238, -7.695], [-11.775, -0.032, -5.919], [-7.854, -0.001, -5.891], [-3.949, 0.07, -5.8], [0.039, -0.023, -5.88], [-13.708, 1.388, -5.922], [-9.814, 1.377, -5.882], [-5.907, 1.394, -5.838], [-1.941, 1.347, -5.873], [-9.802, 2.772, -3.921], [-5.881, 2.772, -3.921], [-1.96, 2.772, -3.921], [-13.722, 2.772, -3.921], [-11.762, 4.158, -3.921], [-7.841, 4.158, -3.921], [-3.921, 4.158, -3.921], [0.0, 4.158, -3.921], [-7.841, 0.0, -1.96], [-3.921, 0.0, -1.96], [0.0, 0.0, -1.96], [-11.762, 0.0, -1.96], [-9.802, 1.386, -1.96], [-5.881, 1.386, -1.96], [-1.96, 1.386, -1.96], [-13.722, 1.386, -1.96], [-5.881, 2.772, 0.0], [-1.96, 2.772, 0.0], [-13.722, 2.772, 0.0], [-9.802, 2.772, 0.0], [-7.841, 4.158, 0.0], [-3.921, 4.158, 0.0], [0.0, 4.158, 0.0], [-11.762, 4.158, 0.0], [-3.921, 0.0, 1.96], [0.0, 0.0, 1.96], [-11.762, 0.0, 1.96], [-7.841, 0.0, 1.96], [-5.881, 1.386, 1.96], [-1.96, 1.386, 1.96], [-13.722, 1.386, 1.96], [-9.802, 1.386, 1.96], [-1.96, 2.772, 3.921], [-13.722, 2.772, 3.921], [-9.802, 2.772, 3.921], [-5.881, 2.772, 3.921], [-3.921, 4.158, 3.921], [0.0, 4.158, 3.921], [-11.762, 4.158, 3.921], [-7.841, 4.158, 3.921], [-0.041, 0.024, 5.764], [-11.708, 0.011, 5.851], [-7.857, 0.038, 5.876], [-3.908, -0.062, 5.916], [-1.99, 1.4, 5.839], [-13.715, 1.285, 5.859], [-9.805, 1.467, 5.956], [-5.871, 1.388, 5.925], [-0.263, 4.456, 7.817], [-3.89, 4.047, 7.9], [-7.843, 4.236, 7.846], [-11.64, 4.41, 7.937], [-5.93, 2.767, 7.914], [-9.797, 2.838, 8.022], [-1.821, 2.627, 7.904], [-13.825, 1.519, 8.37], [-0.517, 0.948, 9.067], [-13.827, 3.865, 8.726], [-3.927, 0.214, 9.565], [-7.854, 5.61, 9.837], [-11.865, 0.548, 9.684], [-5.898, 1.578, 10.016], [-9.743, 1.645, 10.162], [-1.004, 3.631, 11.225], [-1.938, 0.958, 11.293], [-13.589, 4.797, 10.962], [-14.336, 2.04, 11.08], [-4.261, 4.702, 11.61], [-7.895, 4.043, 11.64], [-5.693, 2.674, 12.762], [-6.33, 5.468, 12.964], [-12.667, 3.363, 12.86], [-9.929, 4.305, 12.828], [-0.329, 2.127, 13.197], [-11.903, 0.638, 12.865], [-8.73, 1.536, 12.802], [-3.581, 0.906, 13.345], [-15.122, 4.933, 13.206], [-2.625, 3.658, 13.517], [-7.05, 1.434, 14.892], [-13.065, 4.726, 14.847], [-10.114, 0.293, 14.856], [-4.187, 2.4, 15.146], [-0.609, 3.592, 15.144], [-7.918, 4.208, 14.926], [-14.038, 2.084, 14.958], [-10.974, 3.113, 15.042], [-1.632, 0.816, 15.245], [-4.878, 5.23, 15.386], [-5.827, 2.567, 16.909], [-2.548, 3.605, 16.774], [-8.854, 1.498, 16.74], [-11.913, 0.422, 16.745], [-14.958, 4.875, 16.741], [-6.578, 5.294, 17.902], [-3.372, 0.854, 17.921], [-9.623, 4.225, 17.778], [-12.714, 3.127, 17.787], [-0.14, 2.004, 17.839], [-5.21, 1.202, 19.647], [-2.038, 2.317, 19.581], [-8.384, 5.63, 19.6], [-11.476, 4.522, 19.559], [-14.604, 3.426, 19.562], [-7.407, 2.557, 19.658], [-4.234, 3.67, 19.623], [-10.54, 1.446, 19.581], [-13.639, 0.339, 19.597], [-1.074, 4.785, 19.583], [-6.484, 5.352, 21.361], [-3.313, 0.918, 21.381], [-9.664, 4.231, 21.333], [-12.801, 3.117, 21.342], [-0.216, 2.025, 21.383], [-5.651, 2.607, 22.392], [-2.509, 3.73, 22.421], [-8.826, 1.496, 22.345], [-11.997, 0.374, 22.37], [-15.114, 4.844, 22.402], [-4.764, 5.402, 24.141], [-1.624, 0.982, 24.226], [-7.911, 4.27, 24.052], [-11.124, 3.148, 24.018], [-14.246, 2.06, 24.16], [-6.963, 1.207, 24.119], [-3.797, 2.303, 24.176], [-10.114, 5.628, 24.07], [-13.32, 4.515, 24.188], [-0.648, 3.473, 24.262], [-5.694, 2.618, 25.876], [-2.502, 3.719, 25.992], [-8.878, 1.519, 25.82], [-11.979, 0.413, 25.858], [-15.018, 4.892, 26.12], [-6.564, 5.354, 26.859], [-3.351, 0.871, 27.012], [-9.657, 4.257, 26.631], [-12.764, 2.97, 26.865], [-0.252, 2.047, 27.116]]}}, {"contact_face": "(010)", "contact_strains_percent": [5.9, 4.8], "area_angstrom2": 65.2, "formula": "Co9Ge39Si39Zr31", "electron_barrier_eV": 0.52, "hole_barrier_eV": 0.51, "interface_energy_J_per_m2": -0.93, "rough_electron_barriers_at_the_semiconductors_upper_and_lower_faces_from_the_field_in_its_middle_eV": [0.58, 0.46], "k_mesh": [4, 4, 1], "largest_force_eV_per_angstrom": 0.08, "relaxation_settled": true, "thickest_mixed_layer_angstrom": 2.8, "contact_atoms": 40, "contact_atoms_over_3.6_angstrom_from_the_semiconductors": 18, "structure_from_the_learned_potential": {"lattice_angstrom": [[3.921, 5.545, 0.0], [-7.841, 5.545, 0.0], [3.01, -2.738, 37.356]], "species": ["Co", "Co", "Zr", "Zr", "Zr", "Zr", "Zr", "Zr", "Si", "Ge", "Ge", "Zr", "Si", "Si", "Ge", "Zr", "Zr", "Zr", "Ge", "Si", "Ge", "Ge", "Si", "Si", "Si", "Ge", "Si", "Si", "Ge", "Ge", "Si", "Si", "Si", "Ge", "Ge", "Ge", "Si", "Si", "Si", "Ge", "Ge", "Ge", "Si", "Si", "Si", "Ge", "Ge", "Ge", "Si", "Si", "Si", "Ge", "Ge", "Ge", "Si", "Si", "Si", "Ge", "Ge", "Ge", "Si", "Si", "Si", "Ge", "Ge", "Ge", "Si", "Si", "Si", "Ge", "Ge", "Ge", "Ge", "Ge", "Ge", "Si", "Si", "Si", "Si", "Si", "Ge", "Ge", "Si", "Ge", "Zr", "Co", "Ge", "Zr", "Zr", "Si", "Ge", "Ge", "Si", "Si", "Zr", "Zr", "Zr", "Zr", "Zr", "Zr", "Co", "Co", "Co", "Co", "Zr", "Zr", "Zr", "Zr", "Zr", "Zr", "Zr", "Zr", "Zr", "Zr", "Zr", "Zr", "Co", "Co"], "cartesian_positions_angstrom": [[-4.74, 8.894, -16.023], [-6.963, 5.752, -15.82], [0.519, 2.734, -15.204], [-4.517, 6.26, -15.142], [-3.009, 3.034, -14.674], [2.495, 5.595, -14.564], [-2.458, 9.042, -14.527], [-1.037, 5.809, -14.264], [-5.117, 8.463, -13.772], [-0.924, 2.662, -12.919], [-4.296, 4.716, -12.909], [-6.57, 6.452, -12.707], [1.001, 6.694, -12.44], [-0.969, 7.965, -12.225], [-3.952, 9.807, -12.08], [-3.62, 7.093, -11.899], [1.139, 3.997, -11.813], [-2.479, 3.821, -11.023], [-5.935, 7.189, -9.998], [-3.913, 11.146, -10.015], [1.792, 6.773, -9.931], [-1.79, 6.999, -9.814], [-0.146, 5.26, -9.753], [-3.949, 5.722, -9.641], [-1.982, 2.703, -7.895], [-3.89, 9.743, -7.983], [-5.865, 8.346, -7.894], [-1.945, 8.347, -7.853], [-3.901, 4.172, -7.807], [-0.031, 4.09, -7.715], [-3.904, 5.567, -5.86], [-7.83, 5.534, -5.945], [-0.019, 5.548, -5.84], [-1.956, 6.958, -5.884], [-5.863, 6.942, -5.916], [1.947, 6.905, -5.89], [-1.96, 8.317, -3.921], [-5.881, 8.317, -3.921], [-1.96, 2.772, -3.921], [-3.921, 4.158, -3.921], [-3.921, 9.703, -3.921], [0.0, 4.158, -3.921], [-3.921, 5.545, -1.96], [0.0, 0.0, -1.96], [0.0, 5.545, -1.96], [-1.96, 6.931, -1.96], [-5.881, 6.931, -1.96], [1.96, 6.931, -1.96], [-1.96, 8.317, 0.0], [-5.881, 8.317, 0.0], [-1.96, 2.772, 0.0], [-3.921, 4.158, 0.0], [-3.921, 9.703, 0.0], [0.0, 4.158, 0.0], [-3.921, 5.545, 1.96], [-7.841, 5.545, 1.96], [0.0, 5.545, 1.96], [-1.96, 6.931, 1.96], [-5.881, 6.931, 1.96], [1.96, 6.931, 1.96], [-1.96, 8.317, 3.921], [1.96, 2.772, 3.921], [-1.96, 2.772, 3.921], [-3.921, 4.158, 3.921], [-3.921, 9.703, 3.921], [0.0, 4.158, 3.921], [-3.91, 5.556, 5.855], [-7.853, 5.543, 5.884], [-0.015, 5.558, 5.888], [-1.963, 6.955, 5.908], [-5.884, 6.912, 5.854], [1.952, 6.937, 5.926], [-3.886, 4.139, 7.783], [-3.935, 9.669, 7.83], [-0.008, 4.142, 7.831], [1.936, 2.774, 7.782], [-1.934, 8.327, 7.9], [-1.963, 2.72, 7.97], [-4.002, 5.535, 9.694], [-4.037, 11.08, 9.765], [-5.978, 7.02, 9.74], [-1.954, 6.97, 9.911], [-0.246, 5.17, 9.987], [1.859, 6.974, 10.084], [-2.366, 4.088, 11.408], [0.013, 6.654, 11.653], [-4.045, 9.653, 11.767], [-4.202, 6.997, 11.87], [0.442, 1.214, 12.15], [-1.73, 7.924, 12.223], [0.078, 4.46, 12.52], [-5.435, 4.762, 12.595], [-2.093, 1.83, 12.72], [1.974, 3.076, 13.416], [-1.855, 5.961, 14.222], [-3.872, 3.196, 14.283], [-3.329, 9.107, 14.521], [1.573, 5.593, 14.644], [-0.506, 2.842, 14.762], [-5.377, 6.359, 14.86], [0.032, 0.387, 15.731], [2.071, 3.26, 15.779], [-2.865, 4.624, 16.272], [-0.953, 7.328, 16.213], [-2.425, 2.178, 17.141], [-0.428, 4.942, 17.123], [-5.295, 4.217, 17.137], [-3.342, 7.026, 17.131], [0.985, 1.821, 17.658], [3.008, 4.601, 17.651], [-0.88, 7.418, 19.444], [-2.862, 4.558, 19.492], [-1.357, 1.36, 20.032], [0.514, 4.258, 20.014], [-6.44, 4.962, 20.016], [-4.328, 7.692, 20.0], [2.826, 4.347, 20.976], [1.116, 1.92, 20.861]]}, "structure_relaxed_in_r2scan": {"lattice_angstrom": [[3.921, 5.545, 0.0], [-7.841, 5.545, 0.0], [3.025, -2.722, 37.313]], "species": ["Co", "Co", "Zr", "Zr", "Zr", "Zr", "Zr", "Zr", "Si", "Ge", "Ge", "Zr", "Si", "Si", "Ge", "Zr", "Zr", "Zr", "Ge", "Si", "Ge", "Ge", "Si", "Si", "Si", "Ge", "Si", "Si", "Ge", "Ge", "Si", "Si", "Si", "Ge", "Ge", "Ge", "Si", "Si", "Si", "Ge", "Ge", "Ge", "Si", "Si", "Si", "Ge", "Ge", "Ge", "Si", "Si", "Si", "Ge", "Ge", "Ge", "Si", "Si", "Si", "Ge", "Ge", "Ge", "Si", "Si", "Si", "Ge", "Ge", "Ge", "Si", "Si", "Si", "Ge", "Ge", "Ge", "Ge", "Ge", "Ge", "Si", "Si", "Si", "Si", "Si", "Ge", "Ge", "Si", "Ge", "Zr", "Co", "Ge", "Zr", "Zr", "Si", "Ge", "Ge", "Si", "Si", "Zr", "Zr", "Zr", "Zr", "Zr", "Zr", "Co", "Co", "Co", "Co", "Zr", "Zr", "Zr", "Zr", "Zr", "Zr", "Zr", "Zr", "Zr", "Zr", "Zr", "Zr", "Co", "Co"], "cartesian_positions_angstrom": [[-4.759, 8.836, -16.115], [-6.95, 5.803, -15.971], [0.492, 2.696, -15.201], [-4.544, 6.183, -15.129], [-3.042, 3.016, -14.616], [2.501, 5.594, -14.53], [-2.457, 8.998, -14.482], [-1.019, 5.818, -14.309], [-5.1, 8.456, -13.83], [-0.939, 2.594, -12.924], [-4.335, 4.675, -12.833], [-6.558, 6.474, -12.691], [0.985, 6.653, -12.444], [-1.016, 7.877, -12.257], [-4.023, 9.836, -12.101], [-3.674, 7.098, -11.9], [1.111, 3.952, -11.822], [-2.43, 3.825, -11.03], [-5.886, 7.152, -9.948], [-3.871, 11.151, -9.974], [1.828, 6.762, -9.919], [-1.746, 7.05, -9.823], [-0.142, 5.266, -9.77], [-3.898, 5.721, -9.627], [-1.988, 2.693, -7.867], [-3.902, 9.742, -7.962], [-5.872, 8.345, -7.87], [-1.932, 8.373, -7.844], [-3.884, 4.2, -7.779], [-0.041, 4.091, -7.734], [-3.901, 5.585, -5.837], [-7.831, 5.535, -5.932], [-0.03, 5.534, -5.845], [-1.95, 6.965, -5.884], [-5.871, 6.947, -5.908], [1.938, 6.892, -5.875], [-1.96, 8.317, -3.921], [-5.881, 8.317, -3.921], [-1.96, 2.772, -3.921], [-3.921, 4.158, -3.921], [-3.921, 9.703, -3.921], [0.0, 4.158, -3.921], [-3.921, 5.545, -1.96], [0.0, 0.0, -1.96], [0.0, 5.545, -1.96], [-1.96, 6.931, -1.96], [-5.881, 6.931, -1.96], [1.96, 6.931, -1.96], [-1.96, 8.317, 0.0], [-5.881, 8.317, 0.0], [-1.96, 2.772, 0.0], [-3.921, 4.158, 0.0], [-3.921, 9.703, 0.0], [0.0, 4.158, 0.0], [-3.921, 5.545, 1.96], [-7.841, 5.545, 1.96], [0.0, 5.545, 1.96], [-1.96, 6.931, 1.96], [-5.881, 6.931, 1.96], [1.96, 6.931, 1.96], [-1.96, 8.317, 3.921], [1.96, 2.772, 3.921], [-1.96, 2.772, 3.921], [-3.921, 4.158, 3.921], [-3.921, 9.703, 3.921], [0.0, 4.158, 3.921], [-3.904, 5.574, 5.842], [-7.856, 5.535, 5.874], [-0.012, 5.546, 5.891], [-1.951, 6.967, 5.911], [-5.892, 6.913, 5.849], [1.952, 6.923, 5.898], [-3.854, 4.16, 7.75], [-3.962, 9.666, 7.816], [-0.006, 4.136, 7.843], [1.929, 2.742, 7.786], [-1.921, 8.385, 7.88], [-1.95, 2.715, 7.906], [-3.859, 5.548, 9.664], [-4.079, 11.097, 9.73], [-5.936, 6.882, 9.677], [-1.937, 7.084, 9.897], [-0.404, 5.061, 10.023], [1.86, 7.088, 10.096], [-2.392, 4.044, 11.553], [-0.06, 6.676, 11.507], [-4.078, 9.736, 11.818], [-4.238, 7.069, 11.807], [0.418, 1.287, 12.106], [-1.746, 7.959, 12.259], [0.055, 4.578, 12.586], [-5.404, 4.819, 12.643], [-2.161, 1.735, 12.75], [1.983, 3.105, 13.405], [-1.852, 5.984, 14.257], [-3.866, 3.193, 14.308], [-3.307, 9.091, 14.54], [1.64, 5.567, 14.747], [-0.536, 2.859, 14.695], [-5.326, 6.389, 14.878], [0.096, 0.449, 15.81], [2.034, 3.206, 15.82], [-2.862, 4.621, 16.299], [-0.902, 7.325, 16.239], [-2.366, 2.123, 17.142], [-0.349, 4.901, 17.129], [-5.354, 4.26, 17.138], [-3.38, 7.082, 17.109], [1.045, 1.826, 17.732], [3.011, 4.578, 17.688], [-0.862, 7.415, 19.351], [-2.85, 4.574, 19.462], [-1.425, 1.418, 19.96], [0.528, 4.229, 20.04], [-6.332, 4.893, 19.948], [-4.329, 7.677, 20.004], [2.925, 4.452, 20.91], [1.053, 1.803, 20.758]]}}, {"contact_face": "(001)", "contact_strains_percent": [2.5, -2.2], "area_angstrom2": 87.0, "formula": "Co20Ge51Si50Zr62", "electron_barrier_eV": 0.39, "hole_barrier_eV": 0.65, "interface_energy_J_per_m2": -0.45, "rough_electron_barriers_at_the_semiconductors_upper_and_lower_faces_from_the_field_in_its_middle_eV": [0.09, 0.68], "depth_of_the_deepest_atom_whose_bonding_differs_from_the_bulks_angstrom": 4.0, "k_mesh": [4, 4, 1], "largest_force_eV_per_angstrom": 0.117, "relaxation_settled": true, "thickest_mixed_layer_angstrom": 2.5, "contact_atoms": 82, "contact_atoms_over_3.6_angstrom_from_the_semiconductors": 48, "structure_from_the_learned_potential": {"lattice_angstrom": [[7.841, 5.545, 0.0], [-7.841, 5.545, 0.0], [-0.183, -4.458, 42.447]], "species": ["Zr", "Zr", "Zr", "Co", "Zr", "Co", "Zr", "Co", "Co", "Co", "Si", "Si", "Zr", "Zr", "Zr", "Ge", "Ge", "Si", "Ge", "Ge", "Si", "Zr", "Zr", "Si", "Ge", "Ge", "Si", "Si", "Ge", "Ge", "Si", "Si", "Si", "Ge", "Si", "Si", "Ge", "Ge", "Ge", "Si", "Si", "Si", "Si", "Ge", "Ge", "Ge", "Ge", "Si", "Si", "Si", "Si", "Ge", "Ge", "Ge", "Ge", "Si", "Si", "Si", "Si", "Ge", "Ge", "Ge", "Ge", "Si", "Si", "Si", "Si", "Ge", "Ge", "Ge", "Ge", "Si", "Si", "Si", "Si", "Ge", "Ge", "Ge", "Ge", "Si", "Si", "Si", "Si", "Ge", "Ge", "Ge", "Ge", "Si", "Si", "Si", "Si", "Ge", "Ge", "Ge", "Ge", "Si", "Ge", "Ge", "Ge", "Si", "Ge", "Si", "Si", "Ge", "Si", "Si", "Ge", "Si", "Ge", "Si", "Ge", "Zr", "Zr", "Zr", "Ge", "Ge", "Si", "Ge", "Si", "Zr", "Zr", "Zr", "Zr", "Co", "Co", "Co", "Co", "Co", "Zr", "Zr", "Zr", "Zr", "Zr", "Zr", "Zr", "Zr", "Zr", "Zr", "Zr", "Zr", "Zr", "Zr", "Zr", "Zr", "Zr", "Zr", "Zr", "Zr", "Co", "Co", "Co", "Co", "Co", "Zr", "Zr", "Zr", "Zr", "Zr", "Zr", "Zr", "Zr", "Zr", "Zr", "Co", "Co", "Co", "Co", "Co", "Zr", "Zr", "Zr", "Zr", "Zr", "Zr", "Zr", "Zr", "Zr", "Zr", "Zr", "Zr", "Zr", "Zr", "Zr"], "cartesian_positions_angstrom": [[3.261, 4.091, -14.625], [-3.249, 4.087, -14.617], [1.553, 9.18, -14.285], [5.101, 5.991, -14.742], [0.008, 4.177, -14.45], [-5.078, 5.993, -14.73], [-1.54, 9.2, -14.261], [0.009, 0.591, -14.427], [1.392, 6.396, -14.266], [-1.382, 6.392, -14.26], [-3.448, 7.192, -13.561], [3.466, 7.183, -13.573], [-1.579, 1.875, -12.785], [1.603, 1.882, -12.782], [0.002, 6.879, -12.171], [1.94, 4.744, -12.424], [-1.92, 4.736, -12.416], [0.034, 10.451, -12.304], [4.904, 5.172, -12.35], [-4.93, 5.144, -12.351], [0.013, 3.762, -11.374], [-3.994, 2.96, -11.18], [4.015, 2.972, -11.17], [0.011, 11.233, -10.06], [-1.892, 6.904, -9.895], [1.907, 6.908, -9.896], [-3.925, 5.485, -9.881], [3.937, 5.49, -9.871], [5.86, 7.023, -9.841], [-5.835, 7.025, -9.839], [0.01, 5.397, -9.639], [-1.931, 8.308, -7.917], [1.939, 8.308, -7.916], [0.005, 9.749, -8.02], [-1.96, 2.758, -7.818], [1.973, 2.76, -7.816], [-3.917, 4.143, -7.848], [3.931, 4.146, -7.841], [0.007, 4.11, -7.664], [-3.915, 5.545, -5.891], [0.005, -0.043, -5.95], [0.001, 5.597, -5.821], [3.92, 5.55, -5.887], [1.97, 6.962, -5.904], [-1.965, 6.961, -5.904], [5.894, 6.906, -5.872], [-5.882, 6.907, -5.872], [-1.96, 8.317, -3.921], [1.96, 2.772, -3.921], [1.96, 8.317, -3.921], [-1.96, 2.772, -3.921], [-3.921, 4.158, -3.921], [0.0, 9.703, -3.921], [0.0, 4.158, -3.921], [3.921, 4.158, -3.921], [0.0, 0.0, -1.96], [3.921, 5.545, -1.96], [-3.921, 5.545, -1.96], [0.0, 5.545, -1.96], [-1.96, 6.931, -1.96], [-5.881, 6.931, -1.96], [1.96, 6.931, -1.96], [5.881, 6.931, -1.96], [1.96, 2.772, 0.0], [-1.96, 2.772, 0.0], [-1.96, 8.317, 0.0], [1.96, 8.317, 0.0], [0.0, 9.703, 0.0], [3.921, 4.158, 0.0], [-3.921, 4.158, 0.0], [0.0, 4.158, 0.0], [3.921, 5.545, 1.96], [0.0, 5.545, 1.96], [-7.841, 5.545, 1.96], [-3.921, 5.545, 1.96], [-5.881, 6.931, 1.96], [5.881, 6.931, 1.96], [-1.96, 6.931, 1.96], [1.96, 6.931, 1.96], [-1.96, 2.772, 3.921], [1.96, 8.317, 3.921], [1.96, 2.772, 3.921], [-1.96, 8.317, 3.921], [3.921, 4.158, 3.921], [0.0, 4.158, 3.921], [0.0, 9.703, 3.921], [-3.921, 4.158, 3.921], [-0.02, 5.558, 5.862], [-3.914, 5.545, 5.911], [3.911, 5.509, 5.916], [0.007, 0.024, 5.855], [5.859, 6.901, 5.827], [1.956, 6.906, 5.888], [-5.866, 6.933, 5.895], [-1.959, 6.947, 5.919], [-1.98, 2.803, 7.725], [0.026, 9.716, 7.785], [0.006, 4.164, 7.805], [3.927, 4.123, 7.885], [1.96, 2.798, 7.838], [-3.971, 4.139, 7.879], [1.965, 8.248, 7.89], [-1.967, 8.278, 7.941], [5.861, 6.793, 9.468], [0.069, 5.56, 9.776], [0.046, 0.102, 9.792], [2.042, 1.571, 9.856], [4.075, 5.318, 9.963], [2.126, 6.831, 9.887], [-4.208, 5.336, 9.99], [-2.143, 6.736, 9.98], [-0.066, 8.526, 10.262], [-1.88, 3.8, 10.462], [6.093, 5.807, 12.086], [2.953, 2.634, 12.069], [-0.042, 2.71, 12.133], [-1.968, 8.16, 12.134], [1.758, 8.224, 12.193], [-3.499, 2.62, 12.277], [-6.453, 5.637, 12.277], [-0.202, 5.746, 12.49], [3.011, 5.58, 12.536], [-3.36, 5.587, 12.634], [-0.196, 1.082, 14.092], [4.579, 6.63, 14.176], [-4.97, 6.672, 14.219], [-1.743, 6.76, 14.213], [1.419, 6.696, 14.217], [-0.178, 8.866, 14.139], [-1.75, 3.312, 14.272], [4.49, 3.283, 14.384], [1.388, 3.296, 14.384], [2.977, 8.861, 14.544], [6.118, 5.699, 15.918], [2.976, 5.722, 16.0], [-6.508, 5.716, 15.949], [-3.318, 5.738, 16.006], [-0.178, 5.716, 15.965], [-1.742, 8.28, 17.086], [2.943, 2.705, 17.128], [1.362, 8.258, 17.111], [-3.291, 2.695, 17.136], [-0.195, 2.708, 17.114], [-1.745, 5.142, 18.824], [-4.887, 5.134, 18.788], [1.382, 5.142, 18.815], [4.527, 5.136, 18.809], [-0.183, 10.678, 18.825], [-1.741, 1.677, 18.881], [2.953, 7.217, 18.868], [1.374, 1.674, 18.879], [-3.317, 7.223, 18.851], [-0.19, 7.23, 18.833], [-1.75, 8.263, 20.562], [2.959, 2.726, 20.568], [1.384, 8.263, 20.562], [-3.322, 2.728, 20.573], [-0.179, 2.74, 20.58], [6.081, 5.685, 21.658], [2.936, 5.697, 21.684], [-6.435, 5.684, 21.655], [-3.294, 5.698, 21.682], [-0.178, 5.707, 21.714], [-1.722, 6.725, 23.465], [-4.862, 6.728, 23.37], [1.363, 6.723, 23.466], [4.503, 6.73, 23.369], [-0.178, 1.199, 23.323], [-1.749, 3.281, 23.432], [2.96, 8.823, 23.401], [1.391, 3.281, 23.431], [4.523, 3.279, 23.396], [-0.177, 8.827, 23.363], [6.098, 5.722, 25.1], [2.923, 5.661, 25.14], [-6.453, 5.722, 25.101], [-3.273, 5.66, 25.138], [-0.178, 5.72, 25.293], [-1.687, 8.397, 26.184], [2.96, 2.617, 26.173], [1.329, 8.392, 26.19], [-3.32, 2.62, 26.181], [-0.185, 2.675, 26.171]]}, "structure_relaxed_in_r2scan": {"lattice_angstrom": [[7.841, 5.545, 0.0], [-7.841, 5.545, 0.0], [-0.18, -4.506, 42.472]], "species": ["Zr", "Zr", "Zr", "Co", "Zr", "Co", "Zr", "Co", "Co", "Co", "Si", "Si", "Zr", "Zr", "Zr", "Ge", "Ge", "Si", "Ge", "Ge", "Si", "Zr", "Zr", "Si", "Ge", "Ge", "Si", "Si", "Ge", "Ge", "Si", "Si", "Si", "Ge", "Si", "Si", "Ge", "Ge", "Ge", "Si", "Si", "Si", "Si", "Ge", "Ge", "Ge", "Ge", "Si", "Si", "Si", "Si", "Ge", "Ge", "Ge", "Ge", "Si", "Si", "Si", "Si", "Ge", "Ge", "Ge", "Ge", "Si", "Si", "Si", "Si", "Ge", "Ge", "Ge", "Ge", "Si", "Si", "Si", "Si", "Ge", "Ge", "Ge", "Ge", "Si", "Si", "Si", "Si", "Ge", "Ge", "Ge", "Ge", "Si", "Si", "Si", "Si", "Ge", "Ge", "Ge", "Ge", "Si", "Ge", "Ge", "Ge", "Si", "Ge", "Si", "Si", "Ge", "Si", "Si", "Ge", "Si", "Ge", "Si", "Ge", "Zr", "Zr", "Zr", "Ge", "Ge", "Si", "Ge", "Si", "Zr", "Zr", "Zr", "Zr", "Co", "Co", "Co", "Co", "Co", "Zr", "Zr", "Zr", "Zr", "Zr", "Zr", "Zr", "Zr", "Zr", "Zr", "Zr", "Zr", "Zr", "Zr", "Zr", "Zr", "Zr", "Zr", "Zr", "Zr", "Co", "Co", "Co", "Co", "Co", "Zr", "Zr", "Zr", "Zr", "Zr", "Zr", "Zr", "Zr", "Zr", "Zr", "Co", "Co", "Co", "Co", "Co", "Zr", "Zr", "Zr", "Zr", "Zr", "Zr", "Zr", "Zr", "Zr", "Zr", "Zr", "Zr", "Zr", "Zr", "Zr"], "cartesian_positions_angstrom": [[3.253, 4.184, -14.631], [-3.254, 4.182, -14.615], [1.537, 9.176, -14.285], [5.075, 5.988, -14.807], [-0.0, 4.195, -14.485], [-5.056, 6.001, -14.785], [-1.53, 9.205, -14.254], [0.005, 0.58, -14.473], [1.435, 6.445, -14.19], [-1.437, 6.441, -14.181], [-3.508, 7.272, -13.617], [3.522, 7.248, -13.637], [-1.588, 1.88, -12.799], [1.609, 1.891, -12.792], [0.004, 6.918, -12.129], [1.936, 4.736, -12.408], [-1.93, 4.73, -12.398], [0.037, 10.418, -12.256], [4.928, 5.177, -12.398], [-4.979, 5.146, -12.396], [0.004, 3.755, -11.368], [-4.013, 2.974, -11.21], [4.024, 2.991, -11.186], [0.008, 11.163, -9.997], [-1.91, 6.888, -9.882], [1.915, 6.892, -9.88], [-3.933, 5.48, -9.874], [3.94, 5.489, -9.861], [5.866, 7.008, -9.863], [-5.853, 7.007, -9.859], [0.004, 5.396, -9.638], [-1.942, 8.291, -7.895], [1.945, 8.292, -7.894], [0.002, 9.726, -7.972], [-1.964, 2.752, -7.83], [1.972, 2.753, -7.828], [-3.921, 4.141, -7.837], [3.927, 4.143, -7.83], [0.003, 4.103, -7.67], [-3.919, 5.544, -5.881], [0.001, -0.031, -5.93], [0.002, 5.581, -5.824], [3.923, 5.547, -5.878], [1.967, 6.947, -5.891], [-1.963, 6.945, -5.891], [5.888, 6.911, -5.874], [-5.884, 6.909, -5.874], [-1.96, 8.317, -3.921], [1.96, 2.772, -3.921], [1.96, 8.317, -3.921], [-1.96, 2.772, -3.921], [-3.921, 4.158, -3.921], [0.0, 9.703, -3.921], [0.0, 4.158, -3.921], [3.921, 4.158, -3.921], [0.0, 0.0, -1.96], [3.921, 5.545, -1.96], [-3.921, 5.545, -1.96], [0.0, 5.545, -1.96], [-1.96, 6.931, -1.96], [-5.881, 6.931, -1.96], [1.96, 6.931, -1.96], [5.881, 6.931, -1.96], [1.96, 2.772, 0.0], [-1.96, 2.772, 0.0], [-1.96, 8.317, 0.0], [1.96, 8.317, 0.0], [0.0, 9.703, 0.0], [3.921, 4.158, 0.0], [-3.921, 4.158, 0.0], [0.0, 4.158, 0.0], [3.921, 5.545, 1.96], [0.0, 5.545, 1.96], [-7.841, 5.545, 1.96], [-3.921, 5.545, 1.96], [-5.881, 6.931, 1.96], [5.881, 6.931, 1.96], [-1.96, 6.931, 1.96], [1.96, 6.931, 1.96], [-1.96, 2.772, 3.921], [1.96, 8.317, 3.921], [1.96, 2.772, 3.921], [-1.96, 8.317, 3.921], [3.921, 4.158, 3.921], [0.0, 4.158, 3.921], [0.0, 9.703, 3.921], [-3.921, 4.158, 3.921], [-0.017, 5.553, 5.864], [-3.91, 5.55, 5.901], [3.91, 5.514, 5.904], [0.01, 0.008, 5.854], [5.864, 6.89, 5.806], [1.956, 6.909, 5.88], [-5.871, 6.929, 5.892], [-1.955, 6.95, 5.923], [-1.979, 2.777, 7.685], [0.004, 9.72, 7.795], [-0.006, 4.17, 7.81], [3.917, 4.156, 7.89], [1.959, 2.806, 7.82], [-3.951, 4.152, 7.864], [1.98, 8.27, 7.851], [-1.996, 8.286, 7.937], [5.859, 6.782, 9.432], [0.05, 5.557, 9.769], [0.044, 0.077, 9.791], [2.058, 1.548, 9.825], [4.048, 5.327, 9.966], [2.122, 6.84, 9.838], [-4.211, 5.297, 9.979], [-2.153, 6.724, 9.984], [-0.04, 8.495, 10.269], [-1.858, 3.784, 10.461], [6.085, 5.865, 12.008], [2.866, 2.703, 12.042], [-0.026, 2.694, 12.159], [-1.976, 8.12, 12.131], [1.811, 8.298, 12.198], [-3.48, 2.606, 12.294], [-6.443, 5.665, 12.196], [-0.216, 5.742, 12.482], [2.987, 5.631, 12.522], [-3.362, 5.568, 12.596], [-0.211, 1.03, 14.15], [4.561, 6.633, 14.207], [-4.932, 6.689, 14.238], [-1.741, 6.737, 14.228], [1.394, 6.73, 14.26], [-0.183, 8.928, 14.096], [-1.747, 3.333, 14.26], [4.495, 3.32, 14.351], [1.378, 3.298, 14.412], [2.98, 8.886, 14.567], [6.111, 5.693, 15.964], [2.967, 5.718, 16.023], [-6.493, 5.727, 15.985], [-3.312, 5.737, 16.031], [-0.188, 5.694, 15.998], [-1.74, 8.277, 17.036], [2.956, 2.722, 17.106], [1.352, 8.266, 17.08], [-3.291, 2.702, 17.136], [-0.192, 2.702, 17.092], [-1.751, 5.136, 18.846], [-4.89, 5.12, 18.764], [1.386, 5.136, 18.822], [4.52, 5.122, 18.82], [-0.184, 10.662, 18.826], [-1.737, 1.668, 18.877], [2.952, 7.218, 18.848], [1.372, 1.67, 18.868], [-3.313, 7.224, 18.834], [-0.191, 7.23, 18.822], [-1.75, 8.266, 20.608], [2.958, 2.74, 20.606], [1.38, 8.272, 20.606], [-3.329, 2.738, 20.616], [-0.18, 2.753, 20.625], [6.081, 5.689, 21.617], [2.928, 5.708, 21.653], [-6.442, 5.691, 21.615], [-3.299, 5.707, 21.648], [-0.183, 5.72, 21.665], [-1.702, 6.732, 23.494], [-4.867, 6.736, 23.377], [1.336, 6.731, 23.5], [4.503, 6.737, 23.382], [-0.182, 1.202, 23.348], [-1.752, 3.302, 23.429], [2.961, 8.848, 23.387], [1.385, 3.302, 23.431], [4.515, 3.304, 23.377], [-0.182, 8.851, 23.359], [6.101, 5.711, 25.146], [2.942, 5.648, 25.145], [-6.468, 5.71, 25.144], [-3.303, 5.648, 25.144], [-0.187, 5.666, 25.386], [-1.692, 8.378, 26.182], [2.949, 2.652, 26.116], [1.337, 8.369, 26.188], [-3.307, 2.655, 26.131], [-0.184, 2.634, 26.204]]}}], "notes_on_the_results": {"notes": ["at electron barriers under 0.13 eV the Fermi level is inside r²SCAN's own conduction band, whose electrons may hold the barrier up", "in all of its cells the two crystals have mixed, so the interface isn't abrupt: the barrier there is that of the mixed layer found, and not of the contact's own crystal and face, and the interface energy includes the heat of that reaction, as far as this thin cell and short search let it go", "the search could add or remove atoms at the chemical potentials given, as if from a reservoir, and the interface energy includes what that gained; had the two crystals been their only source, with pure elements left over, the same cells would give −0.65 J/m², or less if those elements reacted in turn"]}, "run_times": ["structure search with the learned potential PET-MAD, 5 runs (118 to 232 atoms): 511 to 899 s each on 16 vCPUs (AMD EPYC, Intel Xeon).", "r²SCAN relaxation in our DFT code, 3 runs (183 to 232 atoms): 440 to 2,531 s each on 60 vCPUs (AMD EPYC).", "r²SCAN single point in our DFT code, with no result: 15,673 s on 60 vCPUs (AMD EPYC).", "r²SCAN single point in our DFT code, 2 runs (183 to 187 atoms): 713 to 790 s each on 60 vCPUs (AMD EPYC).", "r²SCAN relaxation in our DFT code (118 atoms): 1,731 s on 16 vCPUs (Intel Xeon).", "r²SCAN single point in our DFT code (118 atoms): 2,153 s on 16 vCPUs (Intel Xeon)."]}